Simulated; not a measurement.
{"formula": "Cs2NaIrF6", "space_group": "R-3m", "property": "spin–orbit splittings at the band edges", "method": {"name": "r²SCAN with spin–orbit coupling", "program": "dft", "known_error": "In our tests on 11 semiconductors with no atom heavier than tellurium, r²SCAN's split-off energies were typically 5% under the measured ones (in Carrier and Wei, arXiv:cond-mat/0403409), while its gaps are usually too narrow, and its spin splittings have had only one test against measurement (Sakano et al., arXiv:1205.3005)."}, "notes": ["The bands, and so the gap, were made self-consistent with spin–orbit coupling, with no atom moved.", "The crystal has an inversion, which with time reversal keeps every level twofold, so no band's spins are split.", "Coordinates of k are in the reciprocal axes of the conventional cell.", "The remaining notes are on the crystal's structure and ground state.", "In our tests on compounds of Rh, Ir, Pd, Pt or Au with oxygen or a halogen, the gap in r²SCAN was typically 30 to 50% narrower than HSE06's, which may itself be too wide.", "With spin–orbit coupling a gap in r²SCAN is usually too narrow, so it needn't be nearer the real one than the gap without."], "structure": {"cell": {"a": 6.271, "c": 30.773}, "sites": [["Cs", "6c", 0, 0, 0.1277], ["Cs", "6c", 0, 0, 0.2846], ["Na", "6c", 0, 0, 0.4045], ["Ir", "3a", 0, 0, 0], ["Ir", "3b", 0, 0, 0.5], ["F", "18h", 0.1465, 0.8535, 0.4595], ["F", "18h", 0.1539, 0.8461, 0.0369]], "relaxed_in": "r²SCAN", "starting_structure": "a calculated one from the Open Quantum Materials Database"}, "values": {"r²SCAN_gap_without_the_coupling_eV": 3.1, "r²SCAN_gap_with_the_coupling_eV": 2.77, "valence_top_at": "near k = (0.33, 0.33, 0)", "conduction_bottom_at": "zone-boundary point k = (0, 0.5, 1)", "valence_spin_splitting_meV": 0, "valence_spin_splitting_coefficient_α_eV_Å": 0, "conduction_spin_splitting_meV": 0, "conduction_spin_splitting_coefficient_α_eV_Å": 0}, "ground_state": {"method": "r²SCAN", "program": "dft", "energy_above_hull_meV_per_atom": 0, "magnetic_order": "none"}, "notes_on_the_results": {"notes": ["Without the coupling, the valence edge at the zone-boundary point k = (0, 0.5, 1) has three levels within 87 meV. With it, the second pair of levels there lies 104 meV lower than the first, and the third 718 meV lower. The closest fit to one threefold level has a split-off energy of 663 meV. That doesn't count as a value, since without the coupling another level lies only 9.1 meV beyond them, and may be among those pairs.", "Without the coupling, the conduction edge isn't a threefold level that lies clear of the other bands, so it gets no split-off energy."]}, "run_times": {"this_property": ["r²SCAN+SOC single point with band energies (20 atoms, 32 k-points, with a search for the band edges over many further k-points): 11 s on 16 vCPUs (Intel Xeon)."]}}